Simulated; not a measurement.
{"formula": "YAl3N4", "space_group": "Cm", "property": "point defect", "of": {"defect": "interstitial H"}, "method": {"name": "DD-RSH-CAM supercell at one k-point, with the atoms relaxed from where r²SCAN left them after a search in PBEsol, and corrected for its size, with r²SCAN's changes of energy in a larger supercell of 144 atoms", "program": "VASP 6.6.1, with our DFT code for the band gap and the permittivities, and pydefect 0.10.1 for the correction", "known_error": "Hydrogen's levels were 0.13 eV from measured ones on average in eight semiconductors, though in wide gaps it came out deep where a shallow state is also seen; those tests had no larger supercell and no relaxation in the hybrid."}, "notes": ["Charges from +1 to −1 were calculated, in a supercell of 72 atoms whose images lie 9.8 Å apart. There, at one mean-value k-point, away from Γ, VASP relaxed 35 defect structures with PBEsol, and then, with r²SCAN, the best at each charge that the defect held. A relaxation stops, often at its first step in the second functional, once it is predicted to gain under 4 meV more in the first or 8 meV in the second, and that gain is counted. One that runs out of steps may have up to 50 meV left. The size correction (after Kumagai and Oba) uses a static permittivity of 9.6 to 11.5 by axis.", "Only its likeliest places were calculated, so a lower one may have been missed. Only the nearest neighbours are listed, so longer bonds may be left out.", "The remaining notes are on the crystal's structure and ground state.", "The gap in r²SCAN is typically 20 to 30% too narrow, by our tests."], "caution": "Some of these results are doubtful; see the notes after them.", "values": {"host_band_gap_eV": 4.3, "stable_charges": null, "transition_levels": [{"charges": "+1/-1", "above_valence_band_eV": null, "below_conduction_band_eV": null}]}, "structure": {"cell": {"a": 11.845, "b": 3.27, "c": 5.734, "beta": 118.32}, "sites": [["Y", "2a", 0, 0, 0], ["Al", "2a", 0.236, 0, 0.8851], ["Al", "2a", 0.4981, 0, 0.4855], ["Al", "2a", 0.7509, 0, 0.4139], ["N", "2a", 0.0531, 0, 0.6809], ["N", "2a", 0.3038, 0, 0.2897], ["N", "2a", 0.5733, 0, 0.2668], ["N", "2a", 0.7878, 0, 0.784]], "relaxed_in": "r²SCAN", "starting_structure": "an ordered model of a disordered alloy, made by putting other elements into a structure from the Materials Project or the Crystallography Open Database and relaxing it with the learned potential PET-OMat"}, "ground_state": {"method": "r²SCAN", "program": "our DFT code", "energy_above_hull_meV_per_atom": 276, "magnetic_order": "none"}, "notes_on_the_results": {"notes": ["VASP then relaxed the perfect cell and three of the defect's structures in DD-RSH-CAM, on the same lattice. The perfect cell's atoms moved by up to 0.01 Å, which gained 0.05 eV, and the defect's structures were given the same moves beforehand. The valence-band top is the perfect cell's highest level, moved by r²SCAN's step from its k-point to the true top. The gap of 4.30 eV is DD-RSH-CAM's by our DFT code on r²SCAN's structure, plus the 0.05 eV by which relaxing widened it at the cell's k-point. DD-RSH-CAM's share of exact exchange falls from 100% at short range to 20% at long range, which is the inverse of the crystal's electronic permittivity, and is half way between at 0.4 Å.", "With r²SCAN, VASP also relaxed the states that are stable or nearly so in a larger supercell, of 144 atoms whose images lie 12.4 Å apart, and corrected them likewise. That changed their energies by −0.04 eV at +1 and 0.00 eV at −1. DD-RSH-CAM wasn't run in that cell, and its energies at those charges are given the same changes.", "As the Fermi level rises through the gap, the defect's charge seems to go from +1 to −1. (+1/−1) isn't settled: at a charge of 0, the search for a trapped electron found only one that has at most a quarter of its orbital on any one atom, and whose depth this method can't give. Whatever that state's energy, the charges +1 and −1 cross 3.59 eV above the valence-band top and 0.71 eV below the conduction-band bottom, so the donor level is at least that deep. The charge of −1 may not be stable at all, since the state at a charge of 0 may lie lower.", "Counting from the valence-band top, the study from r²SCAN's energies, in HSE06's gap of 3.7 eV, has (+1/−1) unsettled at 2.99 eV.", "At a charge of +1, it has 1 N at 1.02 Å, and one Al atom has moved 1.0 Å away from it. At a charge of −1, it has 1 Al at 1.77 Å and 2 Y at 2.07 Å.", "The defect's own relaxation in DD-RSH-CAM gained 0.02 eV at +1 and 0.01 eV at −1.", "From H₂ gas at 1000 K and 1 bar, whatever else that would form, H⁺ costs −2.47 eV with the Fermi level at the valence-band top.", "These further numbers aren't settled. A state at a charge of 0 isn't counted, since a carrier is held only weakly or loosely, and a distortion that wasn't calculated might trap it. If it is counted, then by DD-RSH-CAM's own states, at +1, 0 and −1, (+1/0) lies 0.73 eV inside the conduction band, and the uncounted state at a charge of 0 misses being stable by 1.44 eV."]}, "run_times": {"this_property": ["Our DFT code, r²SCAN DFPT permittivity and Born charges with their ground state (8 atoms, 96 k-points, further k-points of its own for the field's response): 7 s on 16 vCPUs (AMD EPYC).", "Our DFT code, RPA@r²SCAN dielectric matrix at one q-point with its ground state (8 atoms, 6 k-points, 877 empty bands, 150 eV screening cutoff): 14 s on 4 vCPUs (AMD EPYC).", "Our DFT code, DD-RSH-CAM single point (8 atoms, 108 k-points): 27 s on 16 vCPUs (AMD EPYC).", "Our DFT code, DD-RSH-CAM's screened stand-in single point with band energies (8 atoms, 108 k-points, bands at 3 k-points): 41 s on 16 vCPUs (AMD EPYC).", "Our DFT code, r²SCAN single point (8 atoms, 96 k-points): 4 s on 4 vCPUs (AMD EPYC).", "Our DFT code, HSE06 single point with band energies (8 atoms, 108 k-points, bands at 3 k-points): 39 s on 16 vCPUs (AMD EPYC).", "Our DFT code, r²SCAN single point with band energies (8 atoms, 225 k-points, bands at 4 k-points): 8 s on 4 vCPUs (AMD EPYC).", "Our DFT code, r²SCAN DFPT Γ-point phonons, permittivity and Born charges with their ground state (8 atoms, 96 k-points, further k-points of its own for the field's response): 10 s on 16 vCPUs (AMD EPYC).", "pydefect, finite-size charge corrections, 40 runs: 2 to 3 s each on 4 vCPUs, summing to 88 s.", "Its runs, timed or not, include those on the perfect crystal, and the semilocal search for the defect's structures."]}}